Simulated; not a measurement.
{"formula": "Ca6Se5S", "space_group": "C2/m", "property": "orbital make-up of the electronic states", "method": {"name": "r²SCAN+rVV10, with Löwdin's projections of the states", "program": "our DFT code", "known_error": "In our tests on 61 crystals, our DFT code and VASP agreed within 0.05 eV on a centre and 1 point on a share nine times in ten, but another choice of orbitals often changes a share by 10 to 60% of itself, and typically moves a centre by 0.1 eV, or by 0.3 for an early metal's d and 0.7 for a metal's p."}, "notes": ["Our DFT code projects the states on free atoms' orbitals, made orthogonal by Löwdin's method, and our own script averages over energy, so counts and shares are approximate.", "A shell's centre is the mean energy of the middle 80% of its filled states, over all its element's atoms, and its marks are the means around their 10% and 90% points. Its count includes its share of the bonds, so a formally empty shell has one too.", "Energies are from the valence-band top, and states are counted down to −17 eV. A shell may have gaps between its marks, so its centre is a mean and needn't be a level. Weight in a distant band can pull a mark far out, and the centre too.", "The shares of the highest filled and the lowest empty state are means over any states that are degenerate with them. Those within 0.3 eV can differ, since a flatter band nearby can outweigh that state.", "The rest of the states lies in shells that aren't named, such as most elements' outer s, or in no orbital, as between the atoms. Most metals' empty p shells aren't projected on, so their neighbours' counts and shares take in part of that weight.", "The empty d shell of Ca is projected on for the shares, and not for the counts.", "The d shell of Ca is wide enough to take in part of the neighbours' states, so its weight in the filled states can be too high.", "These states are calculated without spin–orbit coupling, which would split Se 4p.", "The remaining notes are on the crystal's structure and ground state.", "The gap in r²SCAN+rVV10 is typically 20 to 30% too narrow, by our tests."], "structure": {"cell": {"a": 7.19, "b": 12.452, "c": 7.188, "beta": 109.48}, "sites": [["Ca", "4i", 0.2551, 0, 0.7468], ["Ca", "8j", 0.246, 0.3364, 0.7471], ["Se", "2a", 0, 0, 0], ["Se", "4g", 0, 0.3324, 0], ["Se", "4h", 0, 0.1667, 0.5], ["S", "2d", 0, 0.5, 0.5]], "relaxed_in": "r²SCAN+rVV10", "starting_structure": "a calculated one from the Alexandria database"}, "values": {"filled_shells": {"Se 4p": {"electrons_per_atom": 5.4, "centre_eV": -1.51, "lower_mark_eV": -2.7, "upper_mark_eV": -0.7}, "S 3p": {"electrons_per_atom": 5.4, "centre_eV": -1.77, "lower_mark_eV": -2.7, "upper_mark_eV": -1.0}}, "shares_within_0.3_eV_of_the_valence_band_top_percent": {"Se 4p": 85, "S 3p": 10, "Ca 3d": 5, "the rest": 1}, "shares_within_0.3_eV_of_the_conduction_band_bottom_percent": {"Ca 3d": 92, "Se 4p": 2, "the rest": 6}, "shares_of_the_highest_filled_state_percent": {"Se 4p": 88, "S 3p": 11, "the rest": 1}, "shares_of_the_lowest_empty_state_percent": {"Ca 3d": 94, "the rest": 6}}, "ground_state": {"method": "r²SCAN+rVV10", "program": "our DFT code", "energy_above_hull_meV_per_atom": 5, "magnetic_order": "none"}, "run_times": {"this_property": ["Our DFT code, r²SCAN+rVV10 single point with density of states, 2 runs (12 atoms, 100 k-points, 800-point k-mesh for the density of states): 36 to 41 s each on 16 vCPUs (AMD EPYC).", "Of these, the runs added for the analysis of the shells (methods run: r²SCAN+rVV10) used 9.6 vCPU-minutes.", "Of these, the runs added for the analysis of the band edges (methods run: r²SCAN+rVV10) used 11 vCPU-minutes.", "A calculation may also rest on runs that weren't added for it."]}}